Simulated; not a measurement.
{"formula": "Sb2O3", "space_group": "Fd-3m", "property": "the cohesive energy", "method": {"name": "diffusion Monte Carlo on cohesion, starting from the crystal as relaxed in r²SCAN+rVV10", "program": "QMCPACK 4.4.0; Quantum ESPRESSO 7.5", "as_run": ["QMCPACK calculated the energy by diffusion Monte Carlo, with the nodes of LDA's orbitals, for the structure that r²SCAN+rVV10 relaxed, and moved no atom."], "by_quantity": ["cohesive energy: diffusion Monte Carlo"], "in_general": "Fixed-node diffusion Monte Carlo on LDA's orbitals with ccECP pseudopotentials, extrapolated from two supercells and two time steps, without vibrations or spin–orbit coupling. In our tests this set-up missed twelve simple crystals' measurements without zero-point energy (Goldzak et al., 2022) by 0.05 eV per atom on average and 0.12 at most. r²SCAN's average was 0.06. This set-up missed some compounds of Ti or later groups' metals by up to 0.8. Quantum ESPRESSO gives the crystal's orbitals and size corrections, and QMCPACK its energy. The free atoms are QMCPACK's on PySCF's orbitals, or PySCF's alone for H, Li, Be, Na and Mg. Our own scripts extrapolate the energies.", "caveats": ["The error is that of the walks' statistics and of the extrapolation from two supercells to an endless crystal, with an allowance for the fixed nodes and the pseudopotentials. That allowance, 0.06 eV per atom, mostly cancels between two forms of one formula. But a run scatters by about 0.02, or about its statistical error where that is larger, and such scatter doesn't cancel."]}, "notes": ["QMCPACK calculated the energy by diffusion Monte Carlo, with the nodes of LDA's orbitals, for the structure that r²SCAN+rVV10 relaxed, and moved no atom.", "The error is that of the walks' statistics and of the extrapolation from two supercells to an endless crystal, with an allowance for the fixed nodes and the pseudopotentials. That allowance, 0.06 eV per atom, mostly cancels between two forms of one formula. But a run scatters by about 0.02, or about its statistical error where that is larger, and such scatter doesn't cancel. The statistical error is a chosen aim, which longer walks would lower."], "caution": "Some of these results are doubtful; see the notes after them.", "structure": {"origin_choice": 2, "cell": {"a": 11.096}, "sites": [["Sb", "32e", 0.2409, 0.2409, 0.2409], ["O", "48f", 0.3123, 0.125, 0.125]], "relaxed_in": "r²SCAN+rVV10", "starting_structure": "a measured one from the Crystallography Open Database"}, "values": {"cohesive_energy_by_diffusion_Monte_Carlo_in_eV_per_atom": 4.12, "correction_by_diffusion_Monte_Carlo_to_the_cohesive_energy_in_eV_per_atom": -0.15}, "notes_on_the_results": {"notes": ["Cohesive energy by diffusion Monte Carlo: 4.12 ± 0.07 eV per atom, from free atoms with the same pseudopotentials, without zero-point motion.", "r²SCAN+rVV10 itself gives 4.27 eV per atom, so the correction by diffusion Monte Carlo is −0.15 ± 0.07.", "The walks were in supercells of 20 and 60 atoms at a time step of 0.025 Ha⁻¹, and in the smaller at 0.05 too. Their cohesive energies were first corrected in LDA, by +0.001 and +0.014 eV per atom for their k-points, and by −0.302 and −0.101 for their size, after Kwee, Zhang and Krakauer (2008). The extrapolation to an endless crystal then changes the larger's by +0.008, and that to no time step by −0.059. The walks' statistics alone give an error of 0.024. This set-up bound the one oxide of Sb in our tests too strongly, by 0.2 eV per atom, so the cohesive energy of Sb₂O₃ may be too high by as much."], "on_the_method": {"caveats": ["This set-up bound the one oxide of Sb in our tests too strongly, by 0.2 eV per atom, so the cohesive energy of Sb₂O₃ may be too high by as much."], "uncertainty_of_the_calculation": {"cohesive energy": "0.07 eV per atom"}}}, "run_times": {"this_calculation": ["Quantum ESPRESSO, LDA ground states without and with the KZK finite-size correction (20 atoms, 4×4×4 k-mesh, 420 Ry cutoff): 7.2 min on 32 vCPUs (AMD EPYC)."]}}